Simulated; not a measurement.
{"formula": "NdGaO3", "space_group": "Pnma", "property": "sound speeds, the Debye temperature, and rough estimates of the thermal conductivity", "method": {"name": "Christoffel's equation for sound, starting from the crystal as relaxed in vdW-DF-cx", "program": "VASP 6.6.1", "run_in": "vdW-DF-cx", "by_quantity": ["Debye temperature, longitudinal speed of sound, transverse speed of sound: vdW-DF-cx, from the elastic constants"], "in_general": "The elastic constants, from strained cells in the ground state's own method, give the speeds and the Debye temperature. Cahill's model gives the conductivity of a glass, and Slack's formula a rough one for the crystal, with no scattering calculated and the anharmonicity guessed from Poisson's ratio. In our test on 51 measured crystals, with r²SCAN's elastic constants, Slack's was typically off by a factor of 2.6, either way. The ground state's own program gives the stresses. Our own scripts fit the elastic constants to them, and apply the published formulas.", "caveats": ["Our PAW files hold the 4f electrons of Nd in the core, as those of a trivalent ion, so its 4f moments and levels are left out unless a method treats that shell by name."]}, "structure": {"cell": {"a": 5.539, "b": 7.723, "c": 5.425}, "sites": [["Nd", "4c", 0.0491, 0.25, 0.4879], ["Ga", "4a", 0, 0, 0], ["O", "4c", 0.4809, 0.25, 0.5836], ["O", "8d", 0.2086, 0.5448, 0.7091]], "relaxed_in": "vdW-DF-cx", "starting_structure": "a measured one from the Crystallography Open Database"}, "values": {"longitudinal_sound_speed_of_a_polycrystal_in_km/s": 6.2, "shear_sound_speed_of_a_polycrystal_in_km/s": 3.32, "Debye_mean_of_the_sound_speeds_in_km/s": 3.69, "highest_sound_speed_in_any_direction_in_km/s": 6.48, "lowest_sound_speed_in_any_direction_in_km/s": 2.96, "acoustic_impedance_of_a_polycrystal_in_MRayl": 46.5, "Debye_temperature_from_the_elastic_constants_in_K": 486, "least_lattice_thermal_conductivity_at_300_K_by_Cahill's_model_in_W/(m_K)": 1.17, "lattice_thermal_conductivity_at_300_K_by_Slack's_formula_in_W/(m_K)": 6.1}, "notes_on_the_results": {"notes": ["Sound, from the elastic constants by VASP's vdW-DF-cx: in a polycrystal 6.20 km/s lengthwise and 3.32 in shear, from a bulk modulus of 178 GPa, a shear modulus of 82.6 GPa and a density of 7.50 g/cm³. Its acoustic impedance is 46.5 MRayl.", "The three waves' speeds in km/s are 5.58, 3.84 and 3.16 along a; 6.14, 3.84 and 3.59 along b; 6.33, 3.59 and 3.16 along c. Over all directions they range from 2.96 to 6.48.", "Debye temperature: 486 K, from a mean speed of 3.69 km/s, which is over the single crystal's directions and weights the slowest waves most.", "Cahill's model gives 1.17 W/(m K) at 300 K for the conductivity that its lattice would have as a glass, which is roughly the least that it could have.", "Slack's formula gives 6.1 W/(m K) at 300 K, for 20 atoms in the primitive cell and a Grüneisen parameter of 1.77, which is only guessed from Poisson's ratio, 0.30. No scattering of phonons was calculated."]}, "run_times": {"this_calculation": ["The learned potential PET-OMat, finite-difference Hessian to precondition DFT's relaxation, 7 runs (20 atoms): 9 to 10 s each on 4 vCPUs (Intel Xeon), summing to 65 s.", "VASP, vdW-DF-cx relaxation in a fixed cell for the elastic constants, 7 runs (20 atoms, 90 k-points): from 2.6 min (2 steps) to 4.7 min (3 steps) on 32 vCPUs, summing to 27 min.", "Together these used 14 vCPU-hours."]}}